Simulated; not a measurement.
{"material": "amorphous SiO₂/largely crystalline HfO₂ with an oxide layer of 75% Zr and 25% Sr", "family": "dipole layers between amorphous silica and largely crystalline hafnia", "design": {"dopant": "Sr", "codopant": "Zr", "share": 75}, "added_cations_1e14_per_cm2": {"Sr": 1.81, "Zr": 5.44}, "method": "Learned potentials made this structure. NEP89 quenched the two films, and PET-MAD relaxed them, and then, with every mass set to 25 u, melted the middle of the stack at 5000 K, held it at 3200 K for 4.5 ps, cooled it to 1400 K in 9 ps and then to 100 K, and relaxed it. r²SCAN at 500 eV (PAW, Γ point, dipole correction) then relaxed it for up to 12 steps, towards 0.12 eV/Å. Atoms tagged 0 stayed where the potentials put them, and those tagged 2 moved as one body. The undoped stacks' and crystalline oxides' values were calculated beforehand in the DFT code, with the same PAW files. A threshold shift is the vacuum step of a blank, which is the same stack with a layer of HfO₂, less this stack's.", "check_against_measurements": "This method missed its check: for six elements, differences between mean shifts were 0.32 V off, where 0.25 was allowed and predicting no change gives 0.44. That supports a large change's direction, and not its size. The other quantities are unchecked. Measured with Sr alone, in other stacks: the most negative of five caps of unknown dose (Kirsch et al., Applied Physics Letters, 2008), whose shifts were 0.25 to 0.6 V in size (Sivasubramani et al., VLSI Symposium 2007). No measured shift was compared for Zr.", "limits": "There is no silicon channel, gate metal or fixed charge, and the layer was put at the interface by hand. The potentials have no explicit long-range electrostatics. PET-MAD's energies favour large dipoles more than r²SCAN's do, so it probably exaggerates differences between layers. The slab's free faces can set its gap. The melt's height is fixed by an assumed volume for each oxide, which the added thickness mostly repeats.", "note": "This is one small glass. Its step scatters from glass to glass by 0.6 to 1.2 V, depending on the layer, so only the mean of many is a prediction. A state's shares are as the DFT code divides it among the atoms, and another division would give other shares.", "zero_of_the_shifts": "The blank only adds HfO₂ to HfO₂, which should shift nothing, yet its vacuum step lies 0.26 ± 0.05 V from that of the stack with no layer, for an unknown cause. So the zero of these shifts is unsure by about that much, and those from the blank were mostly more negative than the measured ones.", "threshold_shift_of_all_cells_V": {"mean": -0.429, "standard_error": 0.064, "cells": 127, "mean_from_the_stack_with_no_layer": -0.161}, "r2SCAN": {"vacuum_step_hafnia_less_silica_eV": -1.325, "slab_gap_eV": 4.217, "highest_filled_state_shares": {"O": 0.92, "Si": 0.04, "Hf": 0.0, "Sr": 0.03, "Zr": 0.0}, "lowest_empty_state_shares": {"O": 0.38, "Si": 0.02, "Hf": 0.07, "Sr": 0.01, "Zr": 0.52}, "threshold_shift_V": -0.2, "largest_force_left_eV_per_angstrom": 0.071, "dopants": {"Sr": {"effective_coordination_number": 4.99, "oxygen_bond_angstrom": 2.61, "share_of_its_oxygens_on_Si": 0.42, "share_of_its_oxygens_on_Hf": 0.42}, "Zr": {"effective_coordination_number": 5.6, "oxygen_bond_angstrom": 2.103, "share_of_its_oxygens_on_Si": 0.32, "share_of_its_oxygens_on_Hf": 0.6}}, "Si_O_Si_bridges": 42, "oxygens_on_one_Si": 12, "O_O_bonds": 0}, "structure_from_the_learned_potentials": {"cell_angstrom": [10.5, 10.5, 29.0], "elements": "O Si Si O O O Si O O O O Si O Si Si O Si Si O O O Si Si O O O O O O O O O Si O O O Si Si O O O Si O O O O Si O Si O Si O O O O Si O O Si Si O O Si Si O O Si O Si O O O Hf O O Hf O O Hf O O O Hf Hf Hf O O Hf O O Hf O O Hf O O O Hf O O O O O O Hf Hf O O O O O O O O O O O Hf Hf O O O O O O Hf Hf O O Hf O O Hf Hf Hf O O O O Hf O Hf Hf Hf O O Sr O O O O Zr Zr Zr Sr Zr O O O O Zr O O O Zr O", "tags": "1101111001111010111110111011011110010100000000110000011001111100100100001221221122211221221112221111111221112112122212211121221222112222211112211111111111111111111111", "positions_angstrom": [[1.339, 2.573, 9.663], [1.562, 7.934, 9.308], [0.545, 3.571, 8.739], [9.684, 5.454, 11.995], [10.443, 4.631, 9.83], [4.612, 5.486, 12.574], [4.853, 9.671, 11.863], [4.433, 6.752, 5.152], [5.133, 9.379, 5.648], [9.813, 10.087, 10.555], [4.86, 5.486, 9.383], [8.514, 4.487, 12.726], [9.948, 1.261, 12.668], [8.955, 9.348, 6.789], [6.832, 9.386, 13.107], [5.259, 4.156, 5.208], [9.344, 8.938, 15.739], [9.798, 10.232, 12.167], [0.653, 9.438, 12.671], [6.124, 1.783, 10.102], [8.007, 3.192, 11.864], [8.358, 6.497, 8.042], [1.995, 8.718, 12.055], [5.498, 6.444, 14.733], [2.456, 7.618, 15.16], [4.256, 7.725, 7.59], [8.586, 6.498, 9.645], [0.228, 8.34, 16.429], [6.817, 6.023, 7.966], [5.819, 0.176, 12.756], [8.358, 9.646, 12.648], [7.362, 5.609, 12.869], [5.889, 0.312, 9.384], [9.848, 2.943, 7.765], [9.446, 10.3, 8.003], [1.929, 7.223, 12.679], [4.066, 5.213, 5.586], [9.887, 5.998, 10.434], [5.896, 3.523, 7.619], [5.955, 1.586, 5.693], [10.474, 4.151, 5.476], [6.244, 3.152, 6.073], [1.408, 8.662, 7.826], [2.59, 8.597, 5.585], [10.284, 9.016, 5.863], [8.441, 7.936, 7.363], [5.912, 5.337, 13.495], [8.665, 1.779, 9.795], [6.064, 0.06, 6.307], [7.864, 3.404, 5.886], [1.165, 8.214, 6.293], [2.559, 4.74, 5.139], [1.379, 4.453, 7.642], [7.33, 10.06, 9.506], [3.386, 9.466, 12.559], [1.242, 4.994, 6.09], [0.971, 6.608, 6.122], [2.531, 6.647, 9.176], [7.464, 2.681, 10.401], [8.833, 0.199, 9.436], [4.769, 10.072, 10.298], [7.168, 4.118, 9.743], [9.262, 3.897, 6.55], [3.867, 6.323, 8.379], [2.121, 8.936, 10.445], [5.434, 0.229, 7.806], [4.122, 8.143, 5.992], [0.332, 7.269, 10.151], [6.134, 4.733, 8.68], [9.126, 5.378, 7.192], [7.634, 10.082, 6.15], [3.843, 5.244, 7.185], [3.74, 2.285, 18.386], [5.555, 7.69, 22.045], [5.553, 10.413, 21.851], [0.263, 2.328, 18.564], [9.054, 7.689, 22.043], [7.306, 5.204, 23.806], [0.458, 7.44, 18.307], [7.202, 3.77, 19.793], [9.057, 10.413, 21.852], [0.304, 2.763, 23.856], [9.054, 3.911, 23.433], [8.988, 5.09, 19.783], [5.744, 4.564, 16.221], [3.803, 5.204, 23.806], [9.052, 2.439, 22.043], [3.812, 7.51, 18.428], [3.803, 8.012, 23.858], [7.304, 2.762, 23.861], [8.901, 10.212, 19.752], [0.339, 1.004, 20.197], [7.426, 3.2, 16.468], [9.056, 9.16, 23.435], [0.305, 8.012, 23.858], [0.305, 10.454, 23.808], [9.369, 7.886, 14.471], [2.056, 4.874, 19.743], [9.102, 3.643, 18.293], [4.823, 8.582, 16.969], [7.292, 6.22, 20.215], [7.255, 9.148, 19.477], [0.054, 9.032, 19.484], [0.303, 5.204, 23.806], [2.055, 3.91, 23.433], [6.464, 7.754, 16.19], [2.127, 6.262, 18.234], [9.376, 6.133, 18.049], [7.304, 10.453, 23.808], [5.385, 3.575, 17.987], [1.829, 4.926, 13.962], [9.056, 5.164, 21.849], [3.788, 3.786, 19.862], [2.055, 10.412, 21.851], [5.555, 5.164, 21.85], [5.555, 2.439, 22.046], [7.287, 1.105, 20.241], [5.555, 3.91, 23.433], [7.304, 6.575, 22.332], [8.142, 8.677, 16.785], [3.876, 6.33, 20.172], [0.313, 6.345, 20.182], [2.055, 2.438, 22.043], [3.383, 2.172, 16.332], [3.804, 2.763, 23.859], [3.804, 1.324, 22.334], [5.569, 5.028, 19.677], [7.305, 8.012, 23.86], [2.053, 5.164, 21.85], [2.054, 9.16, 23.434], [1.974, 3.554, 18.032], [4.018, 9.015, 19.772], [0.303, 6.574, 22.332], [5.555, 9.16, 23.435], [0.303, 1.324, 22.333], [2.054, 7.69, 22.042], [3.804, 10.454, 23.809], [1.351, 2.214, 14.306], [3.692, 1.038, 20.13], [2.044, 10.155, 19.694], [1.948, 0.958, 18.18], [7.303, 1.324, 22.334], [3.804, 6.575, 22.332], [5.638, 10.239, 19.768], [2.181, 8.767, 18.141], [5.962, 3.956, 14.319], [1.092, 3.193, 11.897], [9.167, 3.856, 14.091], [5.534, 1.043, 18.227], [6.691, 8.95, 14.629], [0.313, 5.482, 15.908], [2.052, 3.581, 15.773], [9.96, 1.863, 14.662], [0.632, 6.948, 14.621], [2.827, 9.997, 16.062], [7.256, 2.353, 18.358], [5.889, 8.4, 12.137], [0.347, 3.766, 20.002], [7.407, 5.822, 16.215], [3.689, 4.873, 15.76], [3.387, 6.144, 14.063], [9.604, 10.499, 15.325], [0.012, 2.818, 16.411], [9.008, 1.078, 18.265], [9.053, 4.659, 16.503], [5.374, 6.167, 17.892]]}, "structure_after_r2SCAN": {"cell_angstrom": [10.5, 10.5, 29.0], "elements": "O Si Si O O O Si O O O O Si O Si Si O Si Si O O O Si Si O O O O O O O O O Si O O O Si Si O O O Si O O O O Si O Si O Si O O O O Si O O Si Si O O Si Si O O Si O Si O O O Hf O O Hf O O Hf O O O Hf Hf Hf O O Hf O O Hf O O Hf O O O Hf O O O O O O Hf Hf O O O O O O O O O O O Hf Hf O O O O O O Hf Hf O O Hf O O Hf Hf Hf O O O O Hf O Hf Hf Hf O O Sr O O O O Zr Zr Zr Sr Zr O O O O Zr O O O Zr O", "tags": "1101111001111010111110111011011110010100000000110000011001111100100100001221221122211221221112221111111221112112122212211121221222112222211112211111111111111111111111", "positions_angstrom": [[1.345, 2.574, 9.65], [1.574, 7.956, 9.307], [0.545, 3.571, 8.739], [9.715, 5.47, 11.97], [10.46, 4.656, 9.807], [4.634, 5.723, 12.477], [4.875, 9.761, 11.855], [4.433, 6.752, 5.152], [5.133, 9.379, 5.648], [9.825, 10.131, 10.539], [4.853, 5.474, 9.382], [8.509, 4.55, 12.688], [10.012, 1.424, 12.58], [8.955, 9.348, 6.789], [6.855, 9.545, 13.095], [5.259, 4.156, 5.208], [9.363, 9.049, 15.627], [9.83, 10.385, 12.133], [0.689, 9.602, 12.647], [6.121, 1.817, 10.092], [7.967, 3.238, 11.87], [8.358, 6.497, 8.042], [1.998, 8.836, 12.024], [5.529, 6.607, 14.658], [2.489, 7.758, 15.094], [4.256, 7.725, 7.59], [8.592, 6.512, 9.642], [0.256, 8.459, 16.298], [6.817, 6.023, 7.966], [5.797, 0.302, 12.749], [8.37, 9.866, 12.644], [7.399, 5.724, 12.779], [5.892, 0.346, 9.375], [9.848, 2.943, 7.765], [9.446, 10.3, 8.003], [1.894, 7.342, 12.638], [4.066, 5.213, 5.586], [9.903, 6.017, 10.416], [5.896, 3.523, 7.619], [5.955, 1.586, 5.693], [10.474, 4.151, 5.476], [6.244, 3.152, 6.073], [1.408, 8.662, 7.826], [2.59, 8.597, 5.585], [10.284, 9.016, 5.863], [8.441, 7.936, 7.363], [5.931, 5.526, 13.392], [8.658, 1.805, 9.786], [6.064, 0.06, 6.307], [7.864, 3.404, 5.886], [1.165, 8.214, 6.293], [2.559, 4.74, 5.139], [1.379, 4.453, 7.642], [7.328, 10.088, 9.509], [3.405, 9.541, 12.538], [1.242, 4.994, 6.09], [0.971, 6.608, 6.122], [2.546, 6.665, 9.198], [7.464, 2.708, 10.401], [8.83, 0.225, 9.425], [4.757, 10.135, 10.29], [7.191, 4.137, 9.725], [9.262, 3.897, 6.55], [3.867, 6.323, 8.379], [2.12, 9.0, 10.413], [5.434, 0.229, 7.806], [4.122, 8.143, 5.992], [0.342, 7.294, 10.143], [6.134, 4.733, 8.68], [9.126, 5.378, 7.192], [7.634, 10.082, 6.15], [3.843, 5.244, 7.185], [3.736, 2.469, 18.289], [5.532, 7.858, 21.916], [5.531, 10.581, 21.722], [0.244, 2.489, 18.45], [9.032, 7.858, 21.914], [7.284, 5.372, 23.677], [0.449, 7.607, 18.202], [7.191, 3.943, 19.696], [9.034, 10.581, 21.723], [0.281, 2.931, 23.727], [9.032, 4.079, 23.304], [8.973, 5.259, 19.649], [5.752, 4.71, 16.118], [3.781, 5.372, 23.677], [9.03, 2.607, 21.914], [3.792, 7.693, 18.312], [3.781, 8.18, 23.729], [7.282, 2.93, 23.732], [8.873, 10.375, 19.623], [0.317, 1.174, 20.074], [7.398, 3.347, 16.366], [9.033, 9.328, 23.306], [0.283, 8.18, 23.728], [0.283, 10.623, 23.679], [9.38, 7.994, 14.361], [2.036, 5.045, 19.617], [9.076, 3.792, 18.184], [4.846, 8.795, 16.914], [7.279, 6.397, 20.075], [7.224, 9.321, 19.33], [0.032, 9.208, 19.361], [0.281, 5.373, 23.677], [2.033, 4.078, 23.304], [6.478, 7.887, 16.17], [2.115, 6.436, 18.111], [9.404, 6.274, 17.915], [7.282, 10.621, 23.679], [5.382, 3.762, 17.907], [1.87, 5.044, 13.868], [9.034, 5.332, 21.72], [3.767, 3.966, 19.757], [2.033, 10.581, 21.722], [5.533, 5.332, 21.721], [5.533, 2.607, 21.916], [7.262, 1.268, 20.112], [5.533, 4.079, 23.304], [7.282, 6.743, 22.203], [8.196, 8.783, 16.71], [3.871, 6.509, 20.041], [0.302, 6.522, 20.059], [2.033, 2.606, 21.914], [3.416, 2.354, 16.24], [3.782, 2.931, 23.73], [3.782, 1.492, 22.205], [5.563, 5.21, 19.556], [7.283, 8.18, 23.731], [2.031, 5.332, 21.721], [2.032, 9.328, 23.305], [1.958, 3.728, 17.924], [3.992, 9.19, 19.666], [0.281, 6.742, 22.203], [5.533, 9.328, 23.306], [0.281, 1.492, 22.204], [2.032, 7.858, 21.912], [3.782, 10.622, 23.68], [1.39, 2.334, 14.255], [3.669, 1.214, 20.01], [2.019, 10.332, 19.571], [1.933, 1.13, 18.058], [7.281, 1.492, 22.205], [3.782, 6.743, 22.203], [5.613, 10.406, 19.639], [2.166, 8.945, 18.028], [5.936, 4.132, 14.202], [1.303, 3.3, 11.856], [9.135, 3.953, 14.076], [5.511, 1.222, 18.111], [6.718, 9.1, 14.61], [0.336, 5.58, 15.787], [2.058, 3.74, 15.686], [9.988, 1.979, 14.578], [0.657, 7.073, 14.532], [2.868, 10.188, 15.95], [7.236, 2.522, 18.256], [5.953, 8.532, 12.116], [0.329, 3.935, 19.884], [7.423, 5.956, 16.129], [3.696, 5.04, 15.689], [3.411, 6.288, 14.006], [9.625, 10.608, 15.216], [0.006, 2.948, 16.316], [8.989, 1.237, 18.144], [9.053, 4.782, 16.38], [5.384, 6.36, 17.756]]}, "run_times": ["melt and quench of 2 cells with the learned potential PET-MAD, 64 runs (166 atoms): 2,000 to 5,212 s each on 4 vCPUs (AMD EPYC, Intel Xeon).", "r²SCAN relaxation, 128 runs (166 atoms): 101 to 847 s each on 16 vCPUs (AMD EPYC, Intel Xeon).", "HSE06 single point, 4 runs (166 atoms): 490 to 643 s each on 16 vCPUs (AMD EPYC)."]}